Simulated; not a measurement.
{"formula": "LaCuTeS", "space_group": "P2_1/c", "property": "point defect", "of": {"defect": "Te on S's site"}, "method": {"name": "HSE06 supercell at one k-point, with the atoms held where r²SCAN left them after a search in PBEsol, and corrected for its size", "program": "VASP 6.6.1, with our DFT code for the band gap and the permittivities, and pydefect 0.10.1 for the correction", "known_error": "This sort of defect wasn't checked systematically, but donors' levels deeper than 0.1 eV were 0.3 eV from measured ones on average, and anion vacancies' 0.5 eV."}, "notes": ["Charges from +2 to −2 were calculated, in a supercell of 48 atoms whose images lie 10.2 Å apart. There, at one mean-value k-point, away from Γ, VASP relaxed 14 defect structures with PBEsol, and then, with r²SCAN, the best at each charge that the defect held. A relaxation stops, often at its first step in the second functional, once it is predicted to gain under 4 meV more in the first or 8 meV in the second, and that gain is counted. One that runs out of steps may have up to 50 meV left. The size correction (after Kumagai and Oba) uses a static permittivity of 20 to 26 by axis.", "An electron that might trap itself beside it wasn't sought. Only the nearest neighbours are listed, so longer bonds may be left out.", "The remaining notes are on the crystal's structure and ground state.", "r²SCAN puts Cu's and Ag's filled d levels too high, so such a compound's gap is typically 0.6 to 1.1 eV too narrow, and can close.", "With spin–orbit coupling a gap in r²SCAN is usually too narrow, so it needn't be nearer the real one than the gap without."], "caution": "Some of these results are doubtful; see the notes after them.", "values": {"host_band_gap_eV": 1.07, "stable_charges": [0], "transition_levels": []}, "structure": {"cell": {"a": 6.514, "b": 7.792, "c": 7.512, "beta": 94.69}, "sites": [["La", "4e", 0.1428, 0.0292, 0.2765], ["Cu", "4e", 0.4289, 0.6541, 0.4564], ["Te", "4e", 0.3805, 0.1088, 0.7228], ["S", "4e", 0.0948, 0.7277, 0.4999]], "relaxed_in": "r²SCAN", "starting_structure": "a measured one from the Crystallography Open Database"}, "ground_state": {"method": "r²SCAN", "program": "our DFT code", "energy_above_hull_meV_per_atom": 0, "magnetic_order": "none"}, "notes_on_the_results": {"notes": ["VASP then ran HSE06 on one of the defect's structures and on the perfect cell, with the atoms held. Those are the states that were stable in r²SCAN or might become so, and the hybrid hasn't tested any other charge. The valence-band top is the perfect cell's highest level, moved by r²SCAN's step from its k-point to the true top, and the gap of 1.1 eV is HSE06's by our DFT code. These values leave out spin–orbit coupling, which narrows the ground state's gap by 0.14 eV.", "The defect is neutral at every Fermi level, with no level found in the gap. No positive state was found to be stable in the gap. No negative state was found to be stable in the gap.", "Counting from the valence-band top, the study from r²SCAN's energies, in the same gap, has no level in the gap.", "At a charge of 0, it has 1 Cu at 2.54 Å and 4 La at 3.06 to 3.20 Å, where S had 1 Cu at 2.30 Å and 4 La at 2.88 to 3.04 Å.", "Much of the conduction-band bottom lies on La, whose 4f levels r²SCAN misplaces, so the defect's levels are less sure than usual."]}, "run_times": {"this_property": ["Our DFT code, r²SCAN single point (16 atoms, 24 k-points): 17 s on 4 vCPUs (AMD EPYC).", "Our DFT code, HSE06 single point, 2 runs (16 atoms, 48 k-points): 2.9 min each on 32 vCPUs (AMD EPYC).", "Our DFT code, r²SCAN single point with band energies (16 atoms, 54 k-points, bands at 4 k-points): 23 s on 4 vCPUs (AMD EPYC).", "Our DFT code, r²SCAN DFPT Γ-point phonons, permittivity and Born charges with their ground state (16 atoms, 112 k-points, further k-points of its own for the field's response): 10 min on 16 vCPUs (AMD EPYC).", "pydefect, finite-size charge corrections, 11 runs: 2 to 3 s each on 4 vCPUs (AMD EPYC), summing to 32 s.", "Its runs, timed or not, include those on the perfect crystal, and the semilocal search for the defect's structures."]}}